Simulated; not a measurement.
{"molecule": "SeOF2", "what": "The cross section and rate for the ionisation of difluorooxoselenium by electrons, with its polarisability, in the gas", "formula": "F2OSe", "about": "Each species is calculated as one molecule in vacuum, in its lowest form found. Molecules are chosen to fill series, and some have never been made.", "series": ["The ions of MOF2, in the gas", "The ions of Se(O)X2, in the gas", "The ions of SeOₙF2, in the gas", "The ions of SeOFₙ, in the gas"], "method": {"structure": "The lowest form found of the neutral, a singlet, from starts that the learned potential OrbMol-v2 proposed. It was relaxed in ωB97X-D3(BJ), in PySCF.", "cross_section": "The binary-encounter-Bethe (BEB) model of Kim and Rudd (Phys. Rev. A 50, 3954), a formula with no fitted constant, on the binding and kinetic energies of Hartree–Fock orbitals from PySCF 2.15.1. Those are in def2-TZVP. The level with the largest share (94%) of the orbital that ωB97X-D3(BJ)'s ion lacks is moved to ωB97M-V's vertical ionisation energy, as is any that lies above that, and the others keep Hartree–Fock's energies, which are often too deep. The rates depend strongly on those levels, so they're rougher than the peak. It's the total over all the ions that a collision gives, but leaves out excitation followed by autoionisation. Orbitals of like energies are listed together. Atoms beyond Ne have that basis uncontracted, and SBKJC core potentials, after Huo and Kim (Chem. Phys. Lett. 319, 576). Ionisation from those cores is left out.", "on_G₀W₀'s_levels": "The same sum, on ωB97X-D3(BJ)'s orbitals in that basis, with their binding energies from PySCF's G₀W₀ (density-fitted, by analytic continuation), and with no level moved. Each estimates a band of the photoelectron spectrum, without spin–orbit coupling, though beyond about 20 eV a real band often breaks up into satellites. Levels that DFT puts deeper than 40 eV only keep DFT's energies, and are marked so. A level's make-up is Löwdin's, in the free atoms' orbitals.", "dipole_and_polarisability": "ωB97M-V without its VV10 term, in PySCF, with all electrons in x2c-TZVPPall and diffuse functions. The polarisability is the electronic part alone, from the dipole in small static fields."}, "checks_against_measurements": ["On 13 measured peak cross sections of main-group molecules (etchants, CO2 and halides of Si, Ga, Ge and Sn), BEB on Hartree–Fock's levels is off by a mean of 1.54 Å² (20.6%), and it misses the limits that were set beforehand (20% in values, 50% in their differences, and 85% of those with the right sign). Its mean signed error is -9.8%, and its largest is 3.71 Å². Its differences between related molecules are 38% off, and 10 of the 11 that are clearly not zero have the right sign. On those 13, BEB on G₀W₀'s levels is off by 22.7%, and misses the limits too. On 7 more (alcohols, oxides of nitrogen and C2H2), which are too few to judge, the two are off by 12.5% and 20.6%, or 16.1% and 19.5% with a rough value for SiMe4.", "The rates, and the cross sections away from the peak, aren't checked.", "On 240 measured photoelectron bands up to 20 eV, of 50 small closed-shell molecules with no metal (matched in order), G₀W₀ is off by a mean of 0.24 eV (1.6%) and at most 1.0 eV, which passes the limit of 3% that was set beforehand. On 58 measured first bands of closed shells, many with heavy atoms, G₀W₀ is off by a mean of 0.15 eV (1.3%) and at most 0.5 eV, which passes the limit of 3% that was set beforehand. Radicals' aren't checked.", "On 16 measured polarisabilities (of hydrides, halides, three metallocenes and OsO4), ωB97M-V is off by a mean of 0.31 Å³ (3.6%), which passes the limit of 6% that was set beforehand, as do its trends. It had no case like this one, so this counts as unchecked."], "vertical_ionisation_energy_eV": {"ωB97M-V": 12.23, "PBE0-D3(BJ)": 12.15, "r²SCAN-D4": 12.1, "B2GP-PLYP-D3(BJ)": 12.44, "CCSD(T)": 12.39}, "Hartree–Fock_orbitals_[binding_eV,kinetic_eV,electrons]": [[13.5, 57.7, 2, "moved to the ionisation energy"], [14.4, 60.6, 2], [15.5, 57.6, 2], [18.1, 88.6, 2], [18.2, 69.1, 2], [18.8, 84.6, 2], [19.8, 74.4, 2], [20.2, 66.5, 2], [20.8, 69.0, 2], [26.1, 51.8, 2], [37.5, 66.6, 2], [43.9, 105.1, 2], [44.9, 94.3, 2], [560.5, 794.6, 2], [716.7, 1013.5, 4]], "BEB_cross_section_Å²": {"15 eV": 0.182, "20 eV": 0.871, "30 eV": 2.71, "50 eV": 4.76, "70 eV": 5.61, "100 eV": 5.96, "200 eV": 5.36, "500 eV": 3.48, "1000 eV": 2.2}, "its_peak": {"eV": 106, "Å²": 5.97}, "BEB_rate_coefficient_for_Maxwellian_electrons_m³_per_s": {"kT = 2 eV": {"value": 2.8e-17, "with_the_methods'_highest_and_lowest_ionisation_energies": [2.6e-17, 3e-17]}, "kT = 3 eV": {"value": 3.6e-16, "with_the_methods'_highest_and_lowest_ionisation_energies": [3.4e-16, 3.7e-16]}, "kT = 5 eV": {"value": 3.5e-15, "with_the_methods'_highest_and_lowest_ionisation_energies": [3.4e-15, 3.6e-15]}, "kT = 10 eV": {"value": 2.6e-14, "with_the_methods'_highest_and_lowest_ionisation_energies": [2.6e-14, 2.6e-14]}}, "on_G₀W₀'s_levels": {"G₀W₀_levels_[binding_eV,kinetic_eV,electrons,make-up]": [[12.4, 63.2, 2, "64% O 2p"], [13.1, 65.3, 2, "76% O 2p"], [14.1, 65.4, 2, "45% O 2p, 33% F 2p"], [15.6, 89.4, 2, "98% F 2p"], [16.2, 81.0, 4, "87% F 2p"], [17.3, 68.3, 2, "61% F 2p"], [17.9, 57.9, 2, "56% F 2p, 25% Se 4p"], [18.7, 68.3, 2, "70% F 2p"], [23.3, 54.5, 2, "37% Se 4s, 26% F 2p"], [32.2, 67.5, 2, "60% O 2s"], [37.5, 105.6, 2, "91% F 2s"], [38.5, 89.5, 2, "77% F 2s"], [523.9, 793.9, 2, "100% O 1s", "DFT's"], [674.7, 1012.9, 4, "100% F 1s", "DFT's"]], "BEB_cross_section_Å²": {"15 eV": 0.255, "20 eV": 1.32, "30 eV": 3.48, "50 eV": 5.76, "70 eV": 6.65, "100 eV": 6.97, "200 eV": 6.18, "500 eV": 3.97, "1000 eV": 2.49}, "its_peak": {"eV": 102, "Å²": 6.97}, "BEB_rate_coefficient_for_Maxwellian_electrons_m³_per_s": {"kT = 2 eV": 3.8e-17, "kT = 3 eV": 5e-16, "kT = 5 eV": 4.8e-15, "kT = 10 eV": 3.3e-14}, "agreement": "Its first level, at 12.39 eV, is 1% above ωB97M-V's vertical ionisation energy. Its peak is 17% above that on Hartree–Fock's levels, and its rate at kT = 3 eV is 39% above theirs."}, "in_ωB97M-V": {"dipole_moment_D": 2.93, "mean_polarisability_Å³": 4.71}, "atoms_in_ωB97X-D3(BJ)_Å": "Se 0.000 0.000 0.000; O -0.907 0.865 0.950; F 0.017 0.874 -1.495; F 1.616 0.492 0.379", "run_times": ["ωB97X-D3(BJ) relaxations of a neutral species, with its vibrations, and its single points in four functionals and with spin–orbit coupling, and its ions at that structure, its Hartree–Fock orbitals and its dipole in small fields, in PySCF (4 atoms): 176 s on 4 vCPUs (Intel Xeon).", "ωB97X-D3(BJ) single points of a neutral and its cation, with the neutral's Hartree–Fock orbitals and G0W0 levels, in PySCF (4 atoms): 28 s on 4 vCPUs (AMD EPYC)."]}